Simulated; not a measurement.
{"formula": "Na2CeSbS4", "space_group": "P2/m", "property": "effective masses", "method": {"name": "r²SCAN without spin–orbit coupling or phonons, as the bare bands' conductivity masses, averaged over each edge's carriers at 300 K", "program": "The DFT code and BoltzTraP2 26.3.1", "known_error": "We have no test on magnets or on bands as narrow as its holes', whose masses depend strongly on the functional, and whose real carriers often hop as small polarons."}, "notes": ["A carrier's mass is the harmonic mean over directions.", "The distance to the next band is the least at one k-point, among the states within 0.1 eV of the edge.", "Spin–orbit coupling on its heavy atoms can change the masses markedly.", "The moments are held in their order, which a real crystal may have lost at 300 K. Another order, even of nearly the same energy, can halve or double a heavy mass.", "Values are capped at 50 mₑ. A heavier mass is only rough, and the interpolation's noise can make it far too light.", "The remaining notes are on the crystal's structure and ground state.", "r²SCAN leaves the 4f electron of trivalent Ce at the Fermi level, which can make an insulator a metal. A partly filled 4f shell has several states in r²SCAN, and a calculation can end in one that is up to 0.1 eV per atom above the lowest.", "Beside the open 4f shell of trivalent Ce, Eu or Yb, the gap in r²SCAN usually opens at the 4f levels, and was 4 to 8 times too narrow in our tests on five oxides.", "r²SCAN can choose the wrong magnetic order, or give one to a crystal that really has none."], "caution": "Some of these results are doubtful; see the notes after them.", "values": {"electron_mass_mₑ": 0.47, "electron_masses_by_direction_mₑ": {"along b": 0.23, "along c": 0.7, "normal to the bc plane": 1.5}, "electron_density_of_states_mass_mₑ": 0.8, "effective_density_of_conduction_states_at_300_K_per_cm3": 1.8e+19, "distance_to_the_next_conduction_band_of_its_spin_eV": 0.39, "hole_mass_mₑ": "over 50", "hole_masses_by_direction_mₑ": {"along b": "over 50", "at 2° from c": "over 50", "at 2° from the normal to the bc plane": "over 50"}, "hole_density_of_states_mass_mₑ": 26, "effective_density_of_valence_states_at_300_K_per_cm3": 3.3e+21, "distance_to_the_next_valence_band_of_its_spin_eV": 1.1}, "structure": {"cell": {"a": 7.037, "b": 4.072, "c": 7.071, "beta": 109.45}, "sites": [["Na", "1a", 0, 0, 0], ["Na", "1f", 0, 0.5, 0.5], ["Ce", "1e", 0.5, 0.5, 0], ["Sb", "1g", 0.5, 0, 0.5], ["S", "2m", 0.2658, 0, 0.747], ["S", "2n", 0.2675, 0.5, 0.2624]], "relaxed_in": "r²SCAN", "starting_structure": "a calculated one from the Alexandria database"}, "ground_state": {"method": "r²SCAN", "program": "dft", "energy_above_hull_meV_per_atom": 33, "magnetic_order": "antiferromagnetic", "kind_of_order_is_decided_in_this_method": false}, "notes_on_the_results": {"notes": ["Holes: 140 mₑ along b, 200 at 2° from c and 590 at 2° from the normal to the bc plane, with a harmonic mean of 220. Their density-of-states mass, with all bands and valleys, is 25.9 mₑ. At the edge's own wavevector, the next band of its spin lies 1.45 eV lower. Among the states within 0.1 eV of the edge, that vertical distance falls to about 1.10 eV.", "The gap of these bands, 0.50 eV, is well under HSE06's, 1.95, so a light band's mass is probably too light.", "The conduction band may be cerium's 4f, which r²SCAN misplaces.", "The magnetic cell is twice as large as the crystal's primitive cell. That folds the bands, so the next band can be the same one, brought from another wavevector.", "The remaining notes are on the crystal's structure and ground state.", "The magnetic order is undecided, since the lowest states are too close to rank with confidence.", "The gap depends on the order: in r²SCAN and on the same k-points, another state, with a net moment of 1.0 μB per formula unit, has a gap that is 0.06 eV narrower."]}, "run_times": {"this_property": ["r²SCAN single point with band energies, 6 runs (16 atoms, 120 k-points, spin-polarised): from 60 s (bands at 50 k-points) to 2.6 min (bands at 257 k-points) on 16 vCPUs (Intel Xeon), summing to 12 min.", "BoltzTraP2, band interpolation and Boltzmann transport (16 atoms, 6 bands, 762 irreducible k-points): 20 s on 4 vCPUs (AMD EPYC).", "Together these used 3.3 vCPU-hours."]}}